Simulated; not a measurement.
{"formula": "ScCo3C", "space_group": "Pm-3m", "property": "dilute substitutional solute", "of": {"solute": "Mn"}, "method": {"name": "r²SCAN supercell, relaxed in a fixed cell and corrected for its strain", "program": "dft", "known_error": "In pure non-magnetic metals, plain r²SCAN missed 22 measured heats of solution by 0.13 eV on average and up to 0.5, 32 changes of volume by 0.6 Å³ and up to 3.8, with transition metals' the worst, and 18 bindings with a vacancy by 0.07 eV and up to 0.2, and all three heats at saturation were 0.3 to 0.7 eV too high; no compound was checked; no magnet was checked in this functional."}, "notes": ["One atom of Mn took the place of one of Sc or Co or C in a ferromagnetic supercell of 60 atoms that repeats every 9.4 Å, and the atoms were relaxed in the fixed cell. Each of three unlike sites was calculated.", "The remaining notes are on the crystal's structure and ground state.", "r²SCAN puts the magnetic metals Cr, Fe and Co too low in energy beside many of their compounds, so one that has been made can seem unstable, most of all where that element is among its competing phases.", "r²SCAN can give a metal moments that are too large, or that the real one lacks, and can choose the wrong order."], "caution": "Some of these results are doubtful; see the notes after them.", "structure": {"cell": {"a": 3.833}, "sites": [["Sc", "1a", 0, 0, 0], ["Co", "3c", 0, 0.5, 0.5], ["C", "1b", 0.5, 0.5, 0.5]], "relaxed_in": "r²SCAN", "starting_structure": "a calculated one from the Materials Project"}, "values": {"replaces": "Sc", "heat_of_solution_from_its_element_eV": 0.14, "chemical_potential_of_the_replaced_atom_for_that_heat_from_its_element_eV": -0.83, "heat_of_solution_at_saturation_eV": 0.73, "change_of_volume_Å3_per_solute_atom": -4.2, "solute_moment_μB": 3.9}, "ground_state": {"method": "r²SCAN", "program": "dft", "energy_above_hull_meV_per_atom": 84, "magnetic_order": "ferromagnetic"}, "notes_on_the_results": {"notes": ["Its heat of solution on Sc is 0.14 eV, counted from antiferromagnetic δ-Mn (space group Im-3m, lower in r²SCAN than its usual form). By these energies the host lies above a mixture of other phases, and so can't grow in equilibrium. The conditions that those would set stand in for its growth, with a chemical potential, counted from the element at 0 K, of −0.83 eV for Sc. The heat would be 0.25 eV on Co and 2.88 eV on C. At saturation the heat on Sc is 0.73 eV, with chemical potentials, counted from the elements at 0 K, of −0.59 eV for Mn and −0.83 eV for Sc, in equilibrium with solid ScCo₂ from the Materials Project and solid ScMnCo₄ (structure by analogy). That heat depends on how stable solid ScMnCo₄ really is, for which only a predicted structure was used. The higher the heat at saturation, the less dissolves. The host lies 84 meV per atom above its competing phases of other formulas, and is taken as level with them for the chemical potentials, which is a convention: setting them by the host and some of those phases could move a heat by many times that much.", "With the Mn on Sc, relaxing moves the nearest atoms: 12 Co by 0.03 Å inwards. The Mn stays on the site, and as nearest neighbours has 12 Co at 2.68 Å. By the cell's stress and the host's bulk modulus, each atom of Mn would shrink the crystal by 4.2 Å³, or 37% of a mean atom's volume. The Mn has a moment of 3.94 μB, along the host's. It changes the crystal's net moment by +4.65 μB.", "On Co the Mn would change the volume by +1.0 Å³, has a moment of 2.17 μB along the host's, and has 2 C at 1.93 Å. On C it would change the volume by +14.5 Å³, ends 0.58 Å off the site, has a moment of 1.93 μB along the host's, and has 6 Co at 2.08 to 2.33 Å.", "No site between the atoms was calculated. Each cell was relaxed again after the Mn had been pushed 0.3 Å off its place, so that no symmetry could hold it. That lowered the cell's energy by 0.36 eV for the lone Mn on C, and the results above are for that form. A lower form may still have been missed. Zero-point motion and the entropy of vibrations are left out."]}, "run_times": {"this_property": ["Choice of a supercell: 2 s on 16 vCPUs (AMD EPYC).", "r²SCAN single point, 3 runs (5 atoms, 2,592 k-points, spin-polarised): 81 to 93 s each on 4 vCPUs (Intel Xeon), summing to 4.5 min.", "r²SCAN single point, 12 runs (60 atoms, spin-polarised): from 67 s (3×3×3 k-mesh) to 23 min (6×6×6 k-mesh) on 16 vCPUs, summing to 68 min.", "r²SCAN relaxation in a fixed cell, 10 runs (60 atoms, 3×3×3 k-mesh, spin-polarised): from 28 s (3 steps) to 7.8 min (5 steps) on 16 vCPUs, summing to 32 min.", "Together these used 27 vCPU-hours.", "Its runs, timed or not, include those on the perfect crystal, but not any shared ones behind its elements' energies and its competing phases."]}}